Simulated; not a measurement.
{"material": "amorphous SiO₂/largely crystalline HfO₂ with an oxide layer of 50% Sm and 50% Ti", "family": "dipole layers between amorphous silica and largely crystalline hafnia", "design": {"dopant": "Ti", "codopant": "Sm", "share": 50}, "added_cations_1e14_per_cm2": {"Sm": 3.63, "Ti": 3.63}, "method": "Learned potentials made this structure. NEP89 quenched the two films, and PET-MAD relaxed them, and then, with every mass set to 25 u, melted the middle of the stack at 5000 K, held it at 3200 K for 4.5 ps, cooled it to 1400 K in 9 ps and then to 100 K, and relaxed it. r²SCAN in our DFT code at 500 eV (PAW, Γ point, dipole correction) then relaxed it for up to 12 steps, towards 0.12 eV/Å. Atoms tagged 0 stayed where the potentials put them, and those tagged 2 moved as one body. The undoped stacks' and crystalline oxides' values were calculated beforehand in our DFT code, with the same PAW files. A threshold shift is the vacuum step of a blank, which is the same stack with a layer of HfO₂, less this stack's. The learned potential is poor for open 4f shells, so it melted Y in place of Sm, and only the DFT relaxation tells the two apart. There Sm is trivalent, with its 4f electrons held in the core, so their levels are left out of the gap.", "check_against_measurements": "This method missed its check: for six elements, differences between mean shifts were 0.32 V off, where 0.25 was allowed and predicting no change gives 0.44. That supports a large change's direction, and not its size. The other quantities are unchecked. No measured shift was compared for Sm. Measured with Ti alone, in other stacks: about +0.25 V for 1 nm of its oxide (Maeng et al., Applied Physics Letters 96, 082905, 2010).", "limits": "There is no silicon channel, gate metal or fixed charge, and the layer was put at the interface by hand. The potentials have no explicit long-range electrostatics. PET-MAD's energies favour large dipoles more than r²SCAN's do, so it probably exaggerates differences between layers. The slab's free faces can set its gap. The melt's height is fixed by an assumed volume for each oxide, which the added thickness mostly repeats.", "note": "This is one small glass. Its step scatters from glass to glass by 0.6 to 1.2 V, depending on the layer, so only the mean of many is a prediction. A state's shares are as our DFT code divides it among the atoms, and another division would give other shares.", "caution": "Some of these results are doubtful; see the notes after them.", "zero_of_the_shifts": "The blank only adds HfO₂ to HfO₂, which should shift nothing, yet its vacuum step lies 0.26 ± 0.05 V from that of the stack with no layer, for an unknown cause. So the zero of these shifts is unsure by about that much, and those from the blank were mostly more negative than the measured ones. This layer's mean shift is negative from the blank and positive from the stack with no layer, so the calculation doesn't show which way it moves a threshold.", "threshold_shift_of_all_cells_V": {"mean": -0.202, "standard_error": 0.065, "cells": 126, "mean_from_the_stack_with_no_layer": 0.062}, "r2SCAN": {"vacuum_step_hafnia_less_silica_eV": -2.424, "slab_gap_eV": 3.188, "highest_filled_state_shares": {"Si": 0.02, "O": 0.95, "Hf": 0.0, "Ti": 0.01, "Sm": 0.01}, "lowest_empty_state_shares": {"Si": 0.01, "O": 0.22, "Hf": 0.02, "Ti": 0.74, "Sm": 0.02}, "threshold_shift_V": 0.572, "largest_force_left_eV_per_angstrom": 0.104, "dopants": {"Sm": {"effective_coordination_number": 5.38, "oxygen_bond_angstrom": 2.319, "share_of_its_oxygens_on_Si": 0.29, "share_of_its_oxygens_on_Hf": 0.52}, "Ti": {"effective_coordination_number": 4.34, "oxygen_bond_angstrom": 1.863, "share_of_its_oxygens_on_Si": 0.33, "share_of_its_oxygens_on_Hf": 0.33}}, "Si_O_Si_bridges": 43, "oxygens_on_one_Si": 10, "O_O_bonds": 0}, "structure_from_the_learned_potentials": {"cell_angstrom": [10.5, 10.5, 29.0], "elements": "Si Si Si O O O O O Si O O O O O O O O O Si O Si O O O Si O O O O O Si O Si O O Si Si O Si Si Si O O O Si O O O Si O O Si O Si Si O O O O O O O O Si O O O Si Si O Si Si Hf O O Hf Hf O Hf O O O O O O Hf O Hf O Hf Hf O O Hf Hf O O O O Hf O O Hf O O O O Hf Hf Hf O Hf O O O O O Hf O O O O O Hf O Hf Hf O Hf O O O Hf O Hf O O O O O Hf O O O O Ti O Ti O O Sm Ti Ti O O O O O O Sm O O O O Sm Sm", "tags": "1010001100100101101101001010101101011000111101100110110100011001010110001221222122211212222212121222111211211122111121211121212211112222212111211111111111111111111111", "positions_angstrom": [[5.198, 9.445, 10.814], [5.356, 6.507, 6.028], [5.495, 1.662, 9.381], [4.18, 5.397, 5.867], [1.628, 4.806, 5.795], [1.114, 8.47, 7.962], [4.878, 2.645, 10.52], [6.451, 4.714, 10.672], [8.049, 5.33, 6.239], [6.78, 2.412, 8.692], [9.948, 0.954, 13.221], [6.089, 2.103, 6.176], [2.906, 4.525, 8.091], [1.903, 9.598, 12.73], [0.042, 10.028, 6.163], [7.565, 0.968, 12.121], [4.84, 4.254, 12.757], [6.75, 5.894, 5.434], [2.926, 5.593, 9.306], [5.799, 9.354, 12.319], [1.043, 8.726, 6.369], [5.532, 8.116, 9.909], [2.514, 9.02, 5.81], [9.442, 9.755, 8.496], [0.571, 1.571, 9.747], [4.476, 9.098, 7.714], [3.582, 9.481, 10.757], [7.927, 3.803, 6.748], [1.645, 5.92, 14.635], [8.487, 1.21, 6.945], [1.206, 4.283, 11.088], [0.884, 8.994, 10.434], [0.017, 8.71, 9.119], [8.149, 4.953, 12.577], [3.513, 2.834, 6.154], [9.565, 0.464, 14.748], [9.088, 0.465, 11.932], [0.571, 7.324, 5.709], [4.574, 1.642, 6.527], [4.758, 7.742, 8.548], [5.022, 4.138, 11.137], [9.74, 1.064, 10.566], [5.818, 0.247, 10.07], [7.715, 7.674, 13.812], [0.358, 5.767, 6.148], [0.87, 3.126, 10.026], [9.952, 6.911, 12.89], [5.62, 6.753, 7.61], [9.351, 6.058, 8.674], [1.542, 5.587, 10.164], [8.852, 5.075, 9.868], [4.083, 9.208, 6.133], [4.044, 5.159, 10.367], [9.64, 5.276, 13.117], [9.804, 0.37, 7.367], [9.668, 7.409, 9.451], [4.896, 7.964, 5.408], [0.142, 5.61, 7.769], [4.504, 1.344, 8.132], [9.032, 9.303, 11.987], [2.864, 1.037, 15.707], [0.369, 1.413, 8.072], [4.37, 0.25, 5.709], [7.791, 5.448, 11.058], [9.456, 5.36, 5.413], [2.38, 4.106, 12.174], [3.315, 7.041, 8.714], [2.064, 9.858, 11.16], [8.594, 7.83, 12.459], [8.207, 6.273, 7.56], [3.06, 4.377, 6.468], [7.349, 2.369, 7.156], [6.363, 7.698, 18.219], [9.906, 5.244, 23.535], [6.409, 8.051, 23.591], [8.012, 10.403, 19.482], [1.159, 9.202, 23.16], [9.908, 10.494, 23.536], [8.156, 3.951, 23.164], [10.025, 3.83, 19.364], [1.158, 7.732, 21.769], [1.156, 5.208, 21.577], [2.906, 5.244, 23.531], [5.302, 3.262, 16.638], [10.018, 6.965, 16.19], [2.908, 1.368, 22.061], [4.653, 8.976, 17.871], [8.159, 9.201, 23.164], [6.404, 2.801, 23.592], [6.406, 1.365, 22.066], [1.157, 3.952, 23.159], [8.155, 2.48, 21.778], [6.402, 7.677, 16.224], [2.908, 6.618, 22.061], [8.149, 4.9, 19.35], [4.666, 10.457, 21.578], [8.126, 3.626, 17.694], [2.908, 8.054, 23.586], [4.663, 5.208, 21.579], [4.658, 3.952, 23.162], [0.781, 3.85, 16.893], [2.83, 6.382, 19.954], [1.324, 0.098, 19.456], [8.158, 7.731, 21.775], [8.066, 1.121, 17.89], [4.567, 6.474, 18.04], [8.156, 5.205, 21.581], [2.877, 7.779, 18.16], [6.448, 2.389, 18.025], [4.063, 10.164, 16.202], [4.66, 7.732, 21.773], [9.905, 1.366, 22.064], [2.757, 8.548, 16.196], [1.322, 6.259, 17.804], [9.653, 4.898, 14.698], [6.428, 6.356, 19.912], [8.156, 10.456, 21.582], [9.928, 7.541, 18.126], [6.407, 5.242, 23.538], [1.18, 1.479, 18.03], [8.054, 6.286, 17.899], [9.932, 6.388, 19.828], [1.156, 10.457, 21.577], [9.865, 2.333, 17.641], [9.91, 8.053, 23.587], [4.632, 10.362, 19.479], [4.661, 9.202, 23.162], [1.155, 2.481, 21.77], [1.228, 4.946, 19.402], [2.937, 9.178, 19.608], [6.376, 1.22, 19.886], [6.229, 3.878, 19.381], [6.409, 6.615, 22.065], [4.658, 2.482, 21.772], [9.906, 6.617, 22.063], [6.408, 10.492, 23.54], [2.909, 10.494, 23.53], [3.493, 4.041, 14.996], [2.905, 2.804, 23.585], [6.332, 9.181, 19.681], [4.586, 5.132, 19.495], [2.999, 1.154, 19.996], [9.908, 2.803, 23.589], [9.878, 0.804, 19.876], [3.711, 6.799, 13.387], [6.538, 0.468, 13.58], [0.838, 8.886, 18.402], [5.339, 3.681, 14.779], [5.261, 9.879, 14.72], [5.92, 2.059, 14.126], [2.887, 2.73, 16.91], [3.169, 5.101, 13.484], [0.574, 5.428, 15.929], [4.76, 1.017, 17.759], [9.802, 1.666, 15.811], [8.406, 8.795, 18.348], [6.219, 5.219, 14.811], [7.934, 0.156, 14.666], [10.491, 4.416, 12.111], [5.534, 7.799, 14.053], [1.834, 0.817, 10.431], [2.977, 3.975, 18.945], [7.77, 7.065, 11.273], [10.353, 9.616, 15.103], [1.348, 8.366, 14.339], [7.9, 6.249, 15.607]]}, "structure_after_r2SCAN": {"cell_angstrom": [10.5, 10.5, 29.0], "elements": "Si Si Si O O O O O Si O O O O O O O O O Si O Si O O O Si O O O O O Si O Si O O Si Si O Si Si Si O O O Si O O O Si O O Si O Si Si O O O O O O O O Si O O O Si Si O Si Si Hf O O Hf Hf O Hf O O O O O O Hf O Hf O Hf Hf O O Hf Hf O O O O Hf O O Hf O O O O Hf Hf Hf O Hf O O O O O Hf O O O O O Hf O Hf Hf O Hf O O O Hf O Hf O O O O O Hf O O O O Ti O Ti O O Sm Ti Ti O O O O O O Sm O O O O Sm Sm", "tags": "1010001100100101101101001010101101011000111101100110110100011001010110001221222122211212222212121222111211211122111121211121212211112222212111211111111111111111111111", "positions_angstrom": [[5.184, 9.487, 10.756], [5.356, 6.507, 6.028], [5.505, 1.655, 9.361], [4.18, 5.397, 5.867], [1.628, 4.806, 5.795], [1.114, 8.47, 7.962], [4.871, 2.614, 10.513], [6.458, 4.682, 10.666], [8.049, 5.33, 6.239], [6.78, 2.412, 8.692], [9.893, 1.04, 13.154], [6.089, 2.103, 6.176], [2.906, 4.525, 8.091], [1.933, 9.749, 12.68], [0.042, 10.028, 6.163], [7.509, 1.072, 12.069], [4.778, 4.267, 12.683], [6.75, 5.894, 5.434], [2.926, 5.599, 9.286], [5.765, 9.432, 12.262], [1.043, 8.726, 6.369], [5.506, 8.116, 9.92], [2.514, 9.02, 5.81], [9.442, 9.755, 8.496], [0.514, 1.618, 9.719], [4.476, 9.098, 7.714], [3.574, 9.588, 10.668], [7.927, 3.803, 6.748], [1.61, 5.981, 14.546], [8.487, 1.21, 6.945], [1.164, 4.302, 11.016], [0.885, 9.059, 10.423], [0.017, 8.71, 9.119], [8.141, 4.992, 12.568], [3.513, 2.834, 6.154], [9.497, 0.651, 14.704], [9.019, 0.533, 11.879], [0.571, 7.324, 5.709], [4.574, 1.642, 6.527], [4.758, 7.742, 8.548], [5.012, 4.121, 11.079], [9.682, 1.093, 10.514], [5.875, 0.236, 10.003], [7.618, 7.763, 13.744], [0.358, 5.767, 6.148], [0.712, 3.193, 9.965], [9.873, 7.014, 12.865], [5.62, 6.753, 7.61], [9.351, 6.058, 8.674], [1.545, 5.619, 10.144], [8.852, 5.074, 9.868], [4.083, 9.208, 6.133], [4.06, 5.165, 10.327], [9.625, 5.37, 13.088], [9.804, 0.37, 7.367], [9.687, 7.401, 9.465], [4.896, 7.964, 5.408], [0.142, 5.61, 7.769], [4.504, 1.344, 8.132], [8.961, 9.37, 11.941], [2.744, 1.131, 15.593], [0.369, 1.413, 8.072], [4.37, 0.25, 5.709], [7.777, 5.457, 11.034], [9.456, 5.36, 5.413], [2.365, 3.988, 12.038], [3.315, 7.041, 8.714], [2.064, 9.964, 11.104], [8.498, 7.902, 12.402], [8.207, 6.273, 7.56], [3.06, 4.377, 6.468], [7.349, 2.369, 7.156], [6.305, 7.939, 18.113], [9.822, 5.491, 23.386], [6.325, 8.298, 23.442], [7.932, 10.649, 19.337], [1.076, 9.449, 23.011], [9.824, 10.741, 23.388], [8.073, 4.199, 23.015], [9.905, 4.058, 19.296], [1.074, 7.979, 21.62], [1.072, 5.455, 21.428], [2.823, 5.492, 23.382], [5.243, 3.551, 16.545], [9.973, 7.154, 16.029], [2.824, 1.616, 21.912], [4.579, 9.192, 17.776], [8.076, 9.448, 23.015], [6.321, 3.049, 23.443], [6.323, 1.612, 21.917], [1.073, 4.199, 23.01], [8.071, 2.728, 21.629], [6.342, 7.867, 16.15], [2.825, 6.865, 21.912], [8.078, 5.132, 19.238], [4.582, 10.705, 21.43], [8.05, 3.891, 17.531], [2.825, 8.302, 23.438], [4.579, 5.456, 21.43], [4.574, 4.199, 23.012], [0.695, 4.086, 16.935], [2.746, 6.629, 19.81], [1.24, 0.305, 19.317], [8.074, 7.978, 21.626], [7.975, 1.36, 17.745], [4.497, 6.688, 17.91], [8.073, 5.452, 21.432], [2.811, 7.988, 18.051], [6.377, 2.64, 17.892], [3.992, 10.318, 16.078], [4.576, 7.98, 21.624], [9.822, 1.613, 21.915], [2.751, 8.649, 16.056], [1.254, 6.491, 17.671], [9.647, 4.98, 14.661], [6.342, 6.603, 19.787], [8.073, 10.703, 21.432], [9.86, 7.776, 17.954], [6.323, 5.489, 23.389], [1.058, 1.649, 17.883], [8.004, 6.533, 17.816], [9.88, 6.636, 19.682], [1.072, 10.704, 21.428], [9.767, 2.546, 17.536], [9.827, 8.301, 23.438], [4.552, 10.608, 19.333], [4.577, 9.449, 23.013], [1.072, 2.728, 21.621], [1.126, 5.166, 19.254], [2.866, 9.419, 19.48], [6.293, 1.477, 19.744], [6.162, 4.125, 19.25], [6.325, 6.863, 21.916], [4.574, 2.73, 21.623], [9.823, 6.864, 21.914], [6.324, 10.739, 23.391], [2.825, 10.742, 23.381], [3.394, 4.09, 14.856], [2.822, 3.051, 23.436], [6.26, 9.442, 19.557], [4.501, 5.356, 19.357], [2.91, 1.396, 19.833], [9.824, 3.051, 23.44], [9.791, 1.047, 19.735], [3.538, 6.803, 13.103], [6.488, 0.608, 13.535], [0.781, 9.098, 18.268], [5.235, 3.844, 14.652], [5.182, 10.062, 14.607], [5.926, 2.223, 14.121], [2.823, 2.884, 16.816], [3.06, 5.118, 13.305], [0.535, 5.602, 15.864], [4.703, 1.239, 17.594], [9.719, 1.924, 15.692], [8.356, 9.036, 18.245], [5.94, 5.487, 14.641], [7.873, 0.31, 14.634], [10.535, 4.564, 12.11], [5.358, 7.874, 13.953], [1.798, 0.924, 10.415], [2.894, 4.207, 18.885], [7.726, 7.078, 11.222], [10.286, 9.839, 15.161], [1.2, 8.473, 14.242], [7.784, 6.262, 15.533]]}, "notes_on_the_results": {"known_limit": "Where our DFT code holds a lanthanide's 4f shell in the core, it uses pslibrary's PAW files with an added f projector. That projector was set by agreement with VASP, so a repeat in VASP isn't wholly independent. "}, "run_times": ["melt and quench of 2 cells with the learned potential PET-MAD, 64 runs (166 atoms): 2,433 to 7,972 s each on 4 vCPUs (AMD EPYC, Intel Xeon).", "r²SCAN relaxation in our DFT code, 128 runs (166 atoms): 126 to 1,040 s each on 16 vCPUs (AMD EPYC, Intel Xeon).", "HSE06 single point in our DFT code, 4 runs (166 atoms): 474 to 921 s each on 16 vCPUs (AMD EPYC)."]}